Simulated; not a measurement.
{"material": "I4/mmm In(001) on Pm-3n Nb₃Ge(100)", "family": "joints between two conductors", "design": {"substrate": "Nb3Ge", "film": "In", "fit": 1}, "method": "One abrupt interface between two stoichiometric slabs in vacuum, at 0 K, with the film strained to the substrate. Indices are on the axes of each space group's standard setting. Each crystal was relaxed beforehand in r²SCAN+rVV10 in VASP. The learned potential PET-MAD ranked its faces and endings, and with D3 chose the arrangement, and but for magnetic metals and some other magnets set the film's thinning and inner displacements and each slab's far face, which DFT holds as they are. r²SCAN+rVV10 in our DFT code (PAW, 480 eV, dipole correction) relaxed up to 6 Å on each side of the interface, and the same atoms of each slab alone, for up to three pairs of endings. The values are those of the pair with the highest work of separation less the cost of its two cuts, which is the potential's less what the bare slabs gain in DFT.", "check_against_measurements": {"summary": "The works were compared with published values for 30 pairs. The 6 pairs of solid elements, whose values rest on estimated surface energies, were 0.27 J/m² off (root mean square), but the 24 of a metal on a carbide, nitride or boride, mostly measured as liquid drops and then raised by 28% (the median by which the solid metals' calculated surface energies exceed their liquids' measured surface tensions), were 1.3 J/m² too high on average, and their differences hardly beat predicting none (1.15 against 1.26 J/m²). The work functions of 41 faces, nearly all of elements, were 0.31 eV off, and 0.11 eV too low on average. Works between other compounds, and the distance, are unchecked. About a fifth of the library was added after this comparison: most of its magnets, ordered alloys and semimetals, every crystal of over 24 atoms, and those with Pr, Nd or a noble gas.", "properties": {"work of separation": {"bar": "missed, with an error in a change of 1.18 J/m², against a bar of 0.45 and 1.44 for predicting no change", "least_change_taken_as_resolved": "1.45 J/m²"}, "contact potential": {"bar": "missed, with an error in a change of 0.41 eV, against a bar of 0.30 and 0.82 for predicting no change", "least_change_taken_as_resolved": "0.45 eV"}}}, "warnings": ["Nothing tests how far the two crystals would react in time, or whether this interface could be grown. Other faces, endings or oxygen contents can give very different values."], "caution": "Some of these results are doubtful; see the notes after them.", "substrate": {"formula": "Nb3Ge", "space_group": "Pm-3n", "face": "(100)", "cells_in_the_ending": 1, "outer_planes_before_relaxing": "Nb, Nb₂Ge at 1.3 Å, Nb at 2.6 Å", "on_the_relaxed_bare_face": "each element's outermost atom lies at a depth of 0.0 Å for Nb and 1.2 Å for Ge", "bare_work_function_eV": 3.66}, "film": {"formula": "In", "space_group": "I4/mmm", "face": "(001)", "cells_in_the_ending": 1, "outer_planes_before_relaxing": "In, In at 2.4 Å", "note": "The lattice lengths are the unstrained crystal's, and the bare levels the strained film's.", "bare_work_function_eV": 3.93}, "fit": "5 cells of In(001) on 2 of Nb₃Ge(100), with [2-10] along [011], in 52.7 Å² and 65 atoms; the film is strained by −1.8% and −1.8% in the plane and +4.1% along its normal", "values": {"work_of_separation_J_per_m2": 2.52, "shortest_distance_across_A": 2.77, "contact_potential_eV": 0.26}, "standard_errors": {}, "definitions": {"work_of_separation_J_per_m2": "The energy to part the interface into two relaxed slabs, with the film still strained.", "shortest_distance_across_A": "The shortest distance between an atom of the substrate and one of the film.", "contact_potential_eV": "The film's work function less the substrate's, on the bare faces that join."}, "search": ["the learned potential PET-MAD, with D3's dispersion, relaxed 32 placings of 2 pairs of endings, and has a work of separation of 2.66 J/m² for this one", "Nb₃Ge ends, before relaxing and in one cell of its face, in Nb, Nb₂Ge at 1.3 Å, Nb at 2.6 Å"], "other_endings": ["in the same DFT with Nb₃Ge ending in Nb₂Ge, Nb at 1.3 Å, Nb₂Ge at 2.6 Å, which ranks 0.31 J/m² behind: contact potential −0.12 eV and work of separation 2.21 J/m², with a bare work function of 4.04 eV for Nb₃Ge and In–Nb nearest across (its joined cell's furthest atom, of In, moved 1.99 Å; less sure, for a rearranged joined cell and a slab that may have changed form)"], "bonding": "shortest distance across 2.77 Å (In–Ge, the film's atom first); contacts within 1.17 times their covalent radii and 0.7 Å of both atoms' shortest: In–Ge 3.8 per nm² at 2.77–2.92 Å, In–Nb 39.8 per nm² at 2.89–3.34 Å", "structure": {"cell_A": [[5.134, 5.134, 0.0], [-5.134, 5.134, 0.0], [0.0, 0.0, 35.84]], "symbols": "Nb Nb Ge Nb Nb Nb Ge Nb Nb Nb Ge Nb Nb Nb Ge Nb Nb Nb Ge Nb Nb Nb Ge Nb Nb Nb Ge Nb Nb Nb Ge Nb Nb Nb Ge Nb Nb Nb Ge Nb In In In In In In In In In In In In In In In In In In In In In In In In In", "substrate_atoms": 40, "positions_from_the_learned_potential_A": [[-3.9, 5.13, 6.66], [-1.23, 5.14, 6.66], [2.57, 2.57, 6.65], [0.0, 2.57, 7.64], [-2.57, 6.41, 9.08], [2.57, 3.85, 9.08], [0.0, 10.27, 9.14], [-0.0, 2.57, 10.33], [-3.85, 5.13, 11.63], [-1.28, 5.13, 11.63], [2.57, 2.57, 11.63], [0.0, 2.57, 12.92], [-2.56, 6.43, 14.21], [2.57, 3.86, 14.19], [-5.13, 5.13, 14.19], [-0.0, 2.57, 15.55], [-3.85, 5.15, 16.76], [-1.27, 5.15, 16.78], [2.58, 2.63, 16.64], [-0.09, 2.55, 18.05], [1.24, 5.13, 6.66], [3.9, 5.14, 6.66], [-2.56, 2.57, 6.65], [0.0, 7.7, 7.64], [2.57, 6.41, 9.08], [-2.57, 3.85, 9.08], [0.0, 5.13, 9.14], [-0.0, 7.7, 10.33], [1.28, 5.13, 11.63], [3.85, 5.13, 11.63], [2.57, 7.7, 11.63], [-0.0, 7.7, 12.92], [2.56, 6.41, 14.18], [-2.57, 3.86, 14.18], [-0.01, 5.14, 14.19], [-0.0, 7.71, 15.56], [1.24, 5.12, 16.75], [3.88, 5.13, 16.74], [2.55, 7.69, 16.59], [0.05, 7.63, 18.14], [-3.01, 7.03, 29.19], [-1.99, 4.97, 26.77], [-3.01, 7.04, 24.36], [-1.89, 4.95, 22.12], [-2.65, 6.98, 19.26], [0.07, 6.0, 29.19], [1.09, 3.95, 26.77], [0.07, 6.01, 24.36], [1.54, 3.7, 21.74], [-0.02, 5.05, 19.62], [1.09, 9.08, 29.19], [2.12, 7.03, 26.77], [1.1, 9.09, 24.36], [2.11, 7.0, 22.07], [0.0, 10.19, 19.53], [-0.96, 2.92, 29.19], [0.07, 0.87, 26.77], [-0.96, 2.93, 24.36], [0.1, 0.94, 22.21], [-2.57, 3.81, 19.29], [3.15, 4.98, 29.19], [-0.96, 8.05, 26.77], [3.15, 4.98, 24.36], [-0.67, 7.89, 21.34], [2.57, 6.14, 19.24]], "relaxed_positions_A": [[-3.9, 5.13, 6.66], [-1.23, 5.14, 6.66], [2.57, 2.57, 6.65], [0.0, 2.57, 7.64], [-2.57, 6.41, 9.08], [2.57, 3.85, 9.08], [0.0, 10.27, 9.14], [-0.0, 2.57, 10.33], [-3.85, 5.13, 11.63], [-1.28, 5.13, 11.63], [2.57, 2.57, 11.63], [0.0, 2.57, 12.92], [-2.56, 6.38, 14.19], [2.57, 3.89, 14.17], [-5.12, 5.13, 14.19], [-0.01, 2.58, 15.56], [-3.88, 5.11, 16.81], [-1.29, 5.09, 16.73], [2.58, 2.6, 16.63], [-0.19, 2.31, 18.13], [1.24, 5.13, 6.66], [3.9, 5.14, 6.66], [-2.56, 2.57, 6.65], [0.0, 7.7, 7.64], [2.57, 6.41, 9.08], [-2.57, 3.85, 9.08], [0.0, 5.13, 9.14], [-0.0, 7.7, 10.33], [1.28, 5.13, 11.63], [3.85, 5.13, 11.63], [2.57, 7.7, 11.63], [-0.0, 7.69, 12.91], [2.57, 6.37, 14.15], [-2.57, 3.88, 14.16], [0.0, 5.14, 14.19], [0.0, 7.7, 15.56], [1.23, 5.14, 16.75], [3.86, 5.13, 16.71], [2.55, 7.68, 16.56], [0.06, 7.46, 18.18], [-2.83, 6.79, 29.6], [-1.81, 4.74, 27.18], [-2.83, 6.8, 24.76], [-1.54, 4.39, 22.2], [-2.67, 6.79, 19.24], [0.25, 5.77, 29.6], [1.27, 3.71, 27.18], [0.25, 5.77, 24.76], [1.63, 3.42, 21.83], [0.08, 4.79, 19.6], [1.27, 8.85, 29.6], [2.3, 6.79, 27.18], [1.28, 8.85, 24.76], [2.28, 6.54, 22.28], [-0.12, 9.97, 19.62], [-0.78, 2.69, 29.6], [0.25, 0.63, 27.18], [-0.78, 2.69, 24.76], [0.57, 0.57, 22.33], [-2.59, 3.78, 19.21], [3.33, 4.74, 29.6], [-0.78, 7.82, 27.18], [3.33, 4.74, 24.76], [-0.54, 7.47, 21.34], [2.54, 6.12, 19.26]], "largest_force_eV_per_A": 0.066}, "notes_on_the_results": {"warnings": ["The joined cell has rearranged, moving an atom of In in In by 2.2 Å, and another search could end elsewhere.", "The calculated cell of In differs in shape from its measured one by over 5%, so the fit and the strains may not be the real crystal's.", "In the joined cell, through much of the slab of In, some distances between neighbours have changed by about 0.5 Å beyond any strain, so it may no longer have the structure that is named."]}, "run_times": ["structure search with the learned potential PET-MAD and D3 (65 atoms): 133 s on 16 vCPUs (AMD EPYC).", "r²SCAN+rVV10 relaxation of a slab in our DFT code, 5 runs (25 to 65 atoms): 24 to 184 s each on 16 vCPUs (AMD EPYC).", "r²SCAN+rVV10 single point of a slab in our DFT code, 5 runs (25 to 65 atoms): 18 to 190 s each on 16 vCPUs (AMD EPYC)."]}